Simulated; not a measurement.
{"material": "HfO2 with Sn on 3.12% of the cation sites and uncompensated vacancies on 3.12% of the O sites, stress-free", "series": ["HfO2 with 1 Sn on cation sites and n uncompensated anion vacancies, in a cell of 32 formula units, stress-free: the number n changes", "HfO2 with 1 X on cation sites and 2 uncompensated anion vacancies, in a cell of 32 formula units, stress-free: the element X changes", "HfO2 with n Sn on cation sites and 2 uncompensated anion vacancies, in a cell of 32 formula units, stress-free: the number n changes"], "method": "Plane-wave PAW DFT in our DFT code, with static nuclei, in a neutral periodic cell of 32 formula units, Hf31SnO62. Structures were searched with the learned potential PET-MAD, which also proposed the steps, and relaxed on r²SCAN+rVV10's forces at the k-point (¼, ¼, ¼). Values in r²SCAN, PBEsol and LDA are each relaxed again in that functional, on its own lattice, and HSE06's are single points on the r²SCAN+rVV10 structures. Energies, gaps and charges are taken on four k-points that include Γ, after a search for lower electronic states, which also tries spin in the main method, and in the others if the gap is narrow. A gap is between the last filled and the first empty level there, a defect's included. The smooth cutoff is centred at 570 eV, or 510 eV in HSE06. The cell's edges are free and its angles held. The polar phase's long axis is a, its polar and spacer layers alternate along b, and its polar axis is c. Space groups are those of the pure oxides. The starting state was tested for a plateau by relaxing its atoms further, towards 0.001 eV/Å, and then its cell if they moved, and any fall of over 0.5 meV per formula unit was kept. The reversed states and any minimum on a route weren't tested so. The cations are in one fixed quasi-random arrangement. Coordinations are Hoppe's effective ones, with their weighted bond lengths. The dopants' and vacancies' sites aren't searched again in the reversed state, so it can differ in energy. Uniform reversal is a climbing elastic band on which the rows of anions along c are held in step, as is the ions' net shift along a and b. The atoms are otherwise free. A barrier is its top over the starting state. That top wasn't tested for a second unstable direction, so a lower way may lie beside it. The polarisation is half the charge that a reversal moves along c, by Berry phases. Those phases, and the images' and the reversed state's energies, are at (¼, ¼, ¼). The steepest slope is the field along c at which the band's own path would run downhill throughout. Nothing is relaxed in a field, so it only estimates the intrinsic coercive field. Real films switch by nuclei and moving walls, at lower fields.", "known_errors": ["The checks against measurements give mean differences, for r²SCAN+rVV10 unless another method is named. Our marks were set beforehand. A value's is in brackets, and changes between compositions or stresses have to be within 50% of their size, with 80% going the right way.", "The polarisation by the tetragonal route, against spontaneous ones inferred from Y-doped HfO2 films: 12% off on 3 values (mark 20%). This met our marks.", "That polarisation, against √3 times the remanent one of (111) HfO2 films with Ce, Y or Zr: 2.1 times as large on 5 values (mark 20%); the changes are 46% off; 2 of 2 go the right way. This missed our marks. A remanent value counts only the part of a film that is polar and switches.", "The steepest slope of a uniform reversal's energy against its polarisation, on the route where it's least, against the coercive fields along c of (111) HfO2 films with Ce, Y or Zr: 7.7 times as large on 5 values (mark 50%). This missed our marks. Films switch by nuclei and moving walls.", "Barriers have no measured values. Other dopants weren't checked, nor the effects of vacancies or strain.", "VASP's r²SCAN+rVV10 differs by 4% on 22 barriers (of 74 meV per formula unit on average).", "In undoped crystals, on 24 barriers (of 106 meV per formula unit on average), the differences from the RPA are 5% for r²SCAN+rVV10, 7% for r²SCAN, 5% for PBEsol, 9% for LDA and 12% for HSE06.", "The free path is searched twice, the second time harder, and the lower sound one is kept. ", "Our DFT code warns that the Berry phases' mesh is coarse, but 2×2×4 k-points changed 15 polarisations by 0.3% at most.", "Another quasi-random arrangement of the dopants changed 48 uniform barriers by 11% on average, and 37 meV per formula unit at most."], "starting_state": {"r²SCAN+rVV10": {"a_b_c_A": [5.238, 5.009, 5.05], "volume_per_cation_site_A3": 33.13, "by_element": {"Sn": {"coordination": 3.3, "bond_A": 2.315, "bader_charge_e": 0.47}, "Hf": {"coordination": 6.6, "bond_A": 2.128, "bader_charge_e": 2.72}, "O": {"coordination": 3.4, "bond_A": 2.128, "bader_charge_e": -1.37}}, "mean_anion_shifts_from_fluorite_A": {"tetragonal_along_a": 0.343, "polar_along_c": 0.255, "antipolar_along_c": 0.277}}, "gap_eV": {"r²SCAN+rVV10": 1.97, "HSE06": 2.52}}, "uniform_reversal": {"by the tetragonal structure": {"motion": "The threefold oxygens go back through their fluorite sites, and the same layers end polar.", "barrier_meV_per_formula_unit": {"r²SCAN+rVV10": 52.9, "PBEsol": 49.1, "LDA": 48.3, "HSE06": 47.7}, "polarisation_uC_per_cm2": {"r²SCAN+rVV10": 50.2, "r²SCAN": 48.1, "PBEsol": 50.3, "LDA": 52.8}, "steepest_slope_as_a_field_there_and_back_MV_per_cm": {"r²SCAN+rVV10": [15.0, 14.7], "PBEsol": [13.7, 13.6], "LDA": [14.4, 14.2]}, "reversed_state's_energy_meV_per_formula_unit": {"r²SCAN+rVV10": 0.1, "r²SCAN": 0.1, "PBEsol": 0.2, "LDA": 0.2}, "no_field": "In r²SCAN the band takes another way, or is too irregular for one.", "r²SCAN+rVV10": {"tetragonal_minimum": "yes", "anions'_mean_travel_against_the_cations_A": 0.51, "effective_charge_of_an_anion_over_that_travel_e": -2.1, "images": {"charge_switched_uC_per_cm2": [0.0, 6.3, 12.8, 20.6, 30.2, 40.4, 50.4, 60.6, 70.2, 79.9, 87.7, 94.3, 100.3], "energy_meV_per_formula_unit": [0.0, 7.9, 27.4, 45.9, 52.9, 49.4, 46.6, 49.6, 52.8, 45.3, 26.5, 7.3, 0.1], "largest_force_left_eV_per_A": 0.08}}, "top": {"r²SCAN+rVV10": {"a_b_c_A": [5.205, 5.05, 5.056], "volume_per_cation_site_A3": 33.23, "by_element": {"Sn": {"coordination": 4.2, "bond_A": 2.398, "bader_charge_e": 0.45}, "Hf": {"coordination": 6.3, "bond_A": 2.121, "bader_charge_e": 2.72}, "O": {"coordination": 3.2, "bond_A": 2.124, "bader_charge_e": -1.37}}, "mean_anion_shifts_from_fluorite_A": {"tetragonal_along_a": 0.301, "polar_along_c": 0.099, "antipolar_along_c": 0.077}}, "gap_eV": {"r²SCAN+rVV10": 2.07, "HSE06": 2.61}}}, "with the layers changing roles": {"motion": "The spacer layers turn polar as the polar ones turn into spacers. Halfway is the Pbcn structure, or the tetragonal one where the antipolar shift vanishes.", "barrier_meV_per_formula_unit": {"r²SCAN+rVV10": 89.8, "r²SCAN": 62.5, "PBEsol": 87.6, "LDA": 133.0, "HSE06": 49.9}, "HSE06_along_the_band": {"about": "The r²SCAN+rVV10 top is image 8, where the start is 0. HSE06 was run on each inner image whose r²SCAN+rVV10 energy over the start is positive and exceeds 80% of HSE06's at that top, and its highest counts as its top. Its own path wasn't relaxed.", "energy_by_image_meV_per_formula_unit": {"2": 27.2, "3": 45.8, "4": 42.8, "5": 29.5, "6": 14.5, "7": 27.8, "8": 46.3, "9": 49.9, "10": 39.3}}, "another_way": "In r²SCAN+rVV10 this band keeps an antipolar shift halfway, as the Pbcn structure does. A second band to the same state, begun by the tetragonal structure, has a barrier of 70.6 meV per formula unit. So this route's other values aren't for the lowest way to that state.", "polarisation_uC_per_cm2": {"r²SCAN+rVV10": 50.0, "r²SCAN": 47.9, "PBEsol": 50.4, "LDA": 53.1}, "steepest_slope_as_a_field_there_and_back_MV_per_cm": {"r²SCAN+rVV10": [15.7, 13.5], "r²SCAN": [12.4, 13.4], "PBEsol": [15.2, 13.5], "LDA": [19.3, 18.4]}, "reversed_state's_energy_meV_per_formula_unit": {"r²SCAN+rVV10": 25.1, "r²SCAN": 22.4, "PBEsol": 22.8, "LDA": 26.5}, "antipolar_shift_near_halfway_A": {"r²SCAN+rVV10": 0.35, "r²SCAN": 0.38, "PBEsol": 0.36, "LDA": 0.34}, "r²SCAN+rVV10": {"anions'_mean_travel_against_the_cations_A": 0.532, "effective_charge_of_an_anion_over_that_travel_e": -2.0, "images": {"charge_switched_uC_per_cm2": [0.0, 8.4, 19.4, 31.4, 42.1, 48.1, 51.3, 57.6, 64.9, 73.0, 82.1, 91.7, 99.9], "energy_meV_per_formula_unit": [0.0, 11.5, 45.3, 77.9, 89.5, 84.9, 77.7, 83.4, 90.1, 82.4, 60.5, 35.1, 25.1], "largest_force_left_eV_per_A": 0.06}}, "top": {"r²SCAN+rVV10": {"a_b_c_A": [5.525, 4.985, 5.117], "volume_per_cation_site_A3": 35.24, "by_element": {"Sn": {"coordination": 4.4, "bond_A": 2.394, "bader_charge_e": 0.52}, "Hf": {"coordination": 5.7, "bond_A": 2.08, "bader_charge_e": 2.72}, "O": {"coordination": 2.9, "bond_A": 2.082, "bader_charge_e": -1.37}}, "mean_anion_shifts_from_fluorite_A": {"tetragonal_along_a": 0.492, "polar_along_c": -0.097, "antipolar_along_c": 0.32}}, "gap_eV": {"r²SCAN+rVV10": 2.3, "HSE06": 2.84}}}, "across the cation planes": {"motion": "The threefold oxygens go on through a plane of cations, by the Pbcm structure. That moves charge the opposite way to the other two routes.", "barrier_meV_per_formula_unit": {"r²SCAN+rVV10": 170.8, "r²SCAN": 183.5, "PBEsol": 168.2, "LDA": 164.5, "HSE06": 197.9}, "polarisation_uC_per_cm2": {"r²SCAN+rVV10": 69.5, "r²SCAN": 71.0, "PBEsol": 69.3, "LDA": 68.9}, "steepest_slope_as_a_field_there_and_back_MV_per_cm": {"r²SCAN+rVV10": [21.0, 14.6], "r²SCAN": [21.9, 15.8], "PBEsol": [21.8, 15.6], "LDA": [22.6, 15.6]}, "reversed_state's_energy_meV_per_formula_unit": {"r²SCAN+rVV10": 37.6, "r²SCAN": 38.2, "PBEsol": 37.3, "LDA": 37.8}, "r²SCAN+rVV10": {"anions'_mean_travel_against_the_cations_A": 0.689, "effective_charge_of_an_anion_over_that_travel_e": -2.15, "images": {"charge_switched_uC_per_cm2": [0.0, 6.8, 15.5, 25.3, 35.5, 45.6, 55.3, 64.9, 82.4, 97.6, 110.8, 122.1, 131.4, 139.0], "energy_meV_per_formula_unit": [0.0, 8.1, 34.1, 74.0, 117.1, 149.9, 166.8, 170.9, 163.7, 133.4, 94.5, 65.0, 45.5, 37.6], "largest_force_left_eV_per_A": 0.07}}, "top": {"r²SCAN+rVV10": {"a_b_c_A": [5.242, 4.927, 5.013], "volume_per_cation_site_A3": 32.37, "by_element": {"Sn": {"coordination": 3.2, "bond_A": 2.24, "bader_charge_e": 0.61}, "Hf": {"coordination": 6.3, "bond_A": 2.12, "bader_charge_e": 2.7}, "O": {"coordination": 3.2, "bond_A": 2.114, "bader_charge_e": -1.36}}, "mean_anion_shifts_from_fluorite_A": {"tetragonal_along_a": 0.374, "polar_along_c": 0.577, "antipolar_along_c": 0.599}}, "gap_eV": {"r²SCAN+rVV10": 1.88, "HSE06": 2.39}}}}, "easiest_uniform_route": {"r²SCAN+rVV10": "by the tetragonal structure", "PBEsol": "by the tetragonal structure", "LDA": "by the tetragonal structure", "HSE06": "by the tetragonal structure", "note": "r²SCAN+rVV10 counts the second band with the layers changing roles. The other methods have only the first bands."}, "lowest_free_path_found": {"no_result": "PET-MAD would relax an uncompensated vacancy as a charged one, so it searched for a free path with those filled. "}, "changes": {"from": "HfO2 with Sn on 3.12% of the cation sites, stress-free", "the barrier to uniform reversal by the tetragonal structure, in meV per formula unit": {"r²SCAN+rVV10": -30.9, "PBEsol": -27.8, "LDA": -27.4, "HSE06": -29.4, "methods_agree_on_the_sign": "yes among these, but there is no value in r²SCAN"}, "the barrier to uniform reversal with the layers changing roles, in meV per formula unit": {"r²SCAN+rVV10": 8.4, "r²SCAN": 7.8, "PBEsol": 7.9, "LDA": 10.4, "HSE06": 8.9, "methods_agree_on_the_sign": "yes"}, "the barrier to uniform reversal across the cation planes, in meV per formula unit": {"r²SCAN+rVV10": 3.7, "r²SCAN": 2.1, "PBEsol": -1.5, "LDA": -0.9, "HSE06": -1.0, "methods_agree_on_the_sign": "too close to tell"}, "the polarisation that reverses by the tetragonal structure, in μC/cm²": {"r²SCAN+rVV10": -3.2, "r²SCAN": -3.1, "PBEsol": -3.4, "LDA": -3.4, "methods_agree_on_the_sign": "yes"}, "the polarisation that reverses across the cation planes, in μC/cm²": {"r²SCAN+rVV10": 0.8, "r²SCAN": 0.8, "PBEsol": 0.9, "LDA": 0.9, "methods_agree_on_the_sign": "yes"}}, "r²SCAN+rVV10_structure_at_the_top_by_the_tetragonal_structure": {"cell_A": [[10.41, 0.0, 0.0], [0.0, 10.099, 0.0], [0.0, 0.0, 10.113]], "fractional_positions": {"Sn": "0.0032 0.9571 0.0186", "Hf": "0.0071 0.0118 0.5086; 0.9905 0.2402 0.2497; 0.9985 0.2457 0.7732; 0.0048 0.5062 0.0148; 0.0033 0.4961 0.5124; 0.9907 0.7475 0.2701; 0.0066 0.7511 0.7596; 0.2478 0.0113 0.2590; 0.2431 0.0029 0.7551; 0.2586 0.2386 0.0068; 0.2568 0.2516 0.5103; 0.2399 0.5052 0.2591; 0.2393 0.4985 0.7595; 0.2639 0.7403 0.0031; 0.2519 0.7521 0.5061; 0.5061 0.0017 0.0075; 0.5068 0.0022 0.5111; 0.4913 0.2500 0.2582; 0.4967 0.2508 0.7548; 0.5057 0.5007 0.0063; 0.5089 0.5040 0.5103; 0.4887 0.7444 0.2604; 0.4965 0.7426 0.7525; 0.7380 0.0076 0.2589; 0.7455 0.0130 0.7603; 0.7498 0.2490 0.0103; 0.7600 0.2512 0.5085; 0.7458 0.5025 0.2595; 0.7548 0.5077 0.7644; 0.7487 0.7481 0.0204; 0.7608 0.7536 0.5174", "O": "0.1510 0.1506 0.1492; 0.1047 0.1372 0.3885; 0.1474 0.1380 0.6385; 0.1028 0.1160 0.8903; 0.0841 0.4016 0.1632; 0.1655 0.3956 0.4114; 0.0908 0.3896 0.6571; 0.1551 0.3726 0.9010; 0.1433 0.6518 0.1429; 0.0990 0.6315 0.3932; 0.1507 0.6399 0.6431; 0.1066 0.6201 0.8885; 0.1532 0.8814 0.3814; 0.0963 0.8902 0.6406; 0.1693 0.8579 0.8753; 0.3972 0.1185 0.1378; 0.3534 0.1240 0.3882; 0.3973 0.1210 0.6383; 0.3533 0.1053 0.8903; 0.3364 0.3661 0.1509; 0.4118 0.3699 0.4010; 0.3440 0.3662 0.6528; 0.4110 0.3553 0.9051; 0.3940 0.6193 0.1332; 0.3496 0.6270 0.3818; 0.3960 0.6206 0.6308; 0.3588 0.6078 0.8826; 0.3282 0.8700 0.1422; 0.4070 0.8742 0.3926; 0.3473 0.8696 0.6420; 0.4227 0.8539 0.9025; 0.6412 0.1345 0.1362; 0.6020 0.1378 0.3869; 0.6471 0.1390 0.6356; 0.5992 0.1375 0.8874; 0.5904 0.3873 0.1520; 0.6628 0.3934 0.4048; 0.5939 0.3933 0.6550; 0.6600 0.3960 0.9039; 0.6417 0.6314 0.1434; 0.6008 0.6423 0.3939; 0.6512 0.6368 0.6438; 0.6052 0.6416 0.8941; 0.5850 0.8869 0.1566; 0.6646 0.8972 0.4136; 0.5942 0.8919 0.6595; 0.6806 0.9046 0.9181; 0.8902 0.1131 0.1285; 0.8547 0.1195 0.3828; 0.8988 0.1236 0.6341; 0.8445 0.1480 0.8713; 0.8400 0.3615 0.1524; 0.9121 0.3627 0.3988; 0.8438 0.3733 0.6463; 0.9050 0.3877 0.8948; 0.8923 0.6181 0.1362; 0.8508 0.6240 0.3845; 0.9034 0.6240 0.6351; 0.8568 0.6501 0.8821; 0.8321 0.8533 0.1747; 0.9132 0.8616 0.4200; 0.8457 0.8634 0.6750"}}, "notes_on_the_results": {"doubts": ["In r²SCAN the band by the tetragonal structure settled on another way than in r²SCAN+rVV10, so its top (61.3 meV per formula unit) isn't counted as this route's barrier."]}, "run_times": ["tighter r²SCAN+rVV10 relaxations of the phases in our DFT code, 5 runs (94 atoms): 69 to 258 s each on 8 vCPUs (AMD EPYC, Intel Xeon).", "one route's r²SCAN+rVV10 relaxations and elastic bands in our DFT code, with starts and steps from PET-MAD, 4 runs (94 atoms): 2,591 to 6,238 s each on 8 vCPUs (AMD EPYC, Intel Xeon).", "a search for paths with PET-MAD, and its r²SCAN+rVV10 saddles in our DFT code, 2 runs: 1,171 to 2,239 s each on 16 vCPUs (AMD EPYC).", "r²SCAN+rVV10 single points in our DFT code, with a search for lower electronic states and Bader charges (94 atoms): 2,204 s on 16 vCPUs (AMD EPYC).", "the phases, bands and saddle relaxed again in r²SCAN, in our DFT code, with steps from PET-MAD (94 atoms): 8,321 s on 8 vCPUs (AMD EPYC).", "tighter r²SCAN relaxations of the phases in our DFT code (94 atoms): 296 s on 8 vCPUs (AMD EPYC).", "r²SCAN single points in our DFT code, with a search for lower electronic states (94 atoms): 592 s on 16 vCPUs (AMD EPYC).", "the phases, bands and saddle relaxed again in PBEsol, in our DFT code, with steps from PET-MAD (94 atoms): 7,151 s on 8 vCPUs (AMD EPYC).", "tighter PBEsol relaxations of the phases in our DFT code (94 atoms): 314 s on 8 vCPUs (AMD EPYC).", "PBEsol single points in our DFT code, with a search for lower electronic states (94 atoms): 146 s on 16 vCPUs (Intel Xeon 6975P-C).", "the phases, bands and saddle relaxed again in LDA, in our DFT code, with steps from PET-MAD (94 atoms): 5,272 s on 8 vCPUs (AMD EPYC).", "tighter LDA relaxations of the phases in our DFT code (94 atoms): 378 s on 8 vCPUs (Intel Xeon).", "LDA single points in our DFT code, with a search for lower electronic states (94 atoms): 106 s on 16 vCPUs (AMD EPYC).", "HSE06 single points in our DFT code, with a search for lower electronic states (94 atoms): 75 s on one H200.", "r²SCAN+rVV10 single points in our DFT code, with a search for lower electronic states and Berry phases (94 atoms): 1,458 s on 16 vCPUs (AMD EPYC).", "r²SCAN single points in our DFT code, with a search for lower electronic states and Berry phases (94 atoms): 1,707 s on 16 vCPUs (AMD EPYC).", "PBEsol single points in our DFT code, with a search for lower electronic states and Berry phases (94 atoms): 504 s on 16 vCPUs (AMD EPYC).", "LDA single points in our DFT code, with a search for lower electronic states and Berry phases (94 atoms): 430 s on 16 vCPUs (AMD EPYC).", "r²SCAN+rVV10 single points in our DFT code, with a search for lower electronic states (94 atoms): 184 s on 16 vCPUs (Intel Xeon).", "HSE06 single points in our DFT code, with a search for lower electronic states (94 atoms): 81 s on one H100."]}